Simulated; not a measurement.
{"formula": "Rb2WBr2F4", "space_group": "I4/mmm", "property": "band gap", "method": {"name": "HSE06, without phonons or spin–orbit coupling", "program": "dft", "known_error": "In our one test on a magnet of a 4d or 5d metal HSE06's gap was about 2 eV wider than the measured one, and in 44 magnetic insulators of 3d metals it missed by 0.7 eV on average."}, "notes": ["Whether the gap is direct is judged in the zone of the magnetic cell, which is twice as large as the crystal's primitive cell and folds its bands.", "Spin–orbit coupling, which is left out, may change this gap.", "An atomic sphere holds only a third to three quarters of a 4d or 5d ion's spin.", "The remaining notes are on the crystal's structure and ground state.", "The magnetic orders were compared without spin–orbit coupling, which is strong on W, and can change which is lowest.", "r²SCAN+U+rVV10 can choose the wrong magnetic order, or give one to a crystal that really has none."], "caution": "The crystal's structure or ground state is in some doubt; see the notes after the results.", "structure": {"cell": {"a": 6.825, "c": 8.81}, "sites": [["Rb", "4d", 0, 0.5, 0.25], ["W", "2a", 0, 0, 0], ["Br", "4e", 0, 0, 0.2927], ["F", "8h", 0.202, 0.202, 0]], "relaxed_in": "r²SCAN+U+rVV10 (U = 3 eV on W)", "starting_structure": "a calculated one from the Alexandria database"}, "values": {"band_gap_eV": 2.5, "gap_type": "direct", "least_direct_gap_eV": 2.5, "band_gap_with_spin_orbit_eV": null, "sizes_of_the_largest_moments_within_atomic_spheres_μB": {"W": 0.87}}, "ground_state": {"method": "r²SCAN+U+rVV10", "program": "dft", "energy_above_hull_meV_per_atom": 14, "band_gap_eV": 2.68, "band_gap_with_spin_orbit_eV": 2.5, "magnetic_order": "antiferromagnetic"}, "notes_on_the_results": {"notes": ["HSE06 with spin–orbit coupling isn't set up here for magnets. The change that the coupling makes in r²SCAN+U+rVV10 would leave a gap of 2.33 eV, but what it does to this partly filled shell there needn't hold in HSE06.", "The remaining notes are on the crystal's structure and ground state.", "The gap in r²SCAN+U+rVV10 may be too narrow, but a U on Mo or W can also open a gap in a crystal that is really a metal."]}, "run_times": {"this_property": ["HSE06 single point with band energies, 2 runs (18 atoms, 3×3×3 k-mesh, bands at 5 k-points, spin-polarised): 29 to 55 s each on 16 vCPUs.", "PBEsol+U single point, 2 runs (18 atoms, 8 k-points, spin-polarised): 11 to 14 s each on 4 vCPUs (Intel Xeon).", "PBEsol+U search for the lowest filling of the orbitals (18 atoms, 8 k-points, spin-polarised, light settings): 64 s on 4 vCPUs (Intel Xeon).", "Together these used 28 vCPU-minutes."]}}